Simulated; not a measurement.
{"formula": "Ag2WO4", "space_group": "Pnnm", "property": "the gap and the moments in a hybrid functional", "method": {"name": "a hybrid functional, starting from the crystal as relaxed in r²SCAN", "program": "dft", "settings": {"hybrid": "PBE0"}, "run_in": "PBE0", "as_run": ["The DFT code calculated the crystal as relaxed in r²SCAN, with no atom moved, in PBE0, which has 25% exact exchange at every range, with the rest of exchange and correlation from PBE."], "in_general": "Bands and any moments are made self-consistent in the hybrid from the ground state's magnetic order, with atoms held and without spin–orbit coupling. The less a crystal screens, the more exact exchange it needs. In our tests against 125 nonmagnetic solids' measured gaps, HSE06 was mostly nearer where PBE0 gave under 5 eV, which averaged 0.5 too wide. PBE0 was nearer above. Beyond 6.5 eV both fell short. The DFT code gives the levels and the moments, and our own scripts find the band edges among them."}, "notes": ["The DFT code calculated the crystal as relaxed in r²SCAN, with no atom moved, in PBE0, which has 25% exact exchange at every range, with the rest of exchange and correlation from PBE."], "structure": {"cell": {"a": 6.169, "b": 10.136, "c": 12.125}, "sites": [["Ag", "2a", 0, 0, 0], ["Ag", "2c", 0, 0.5, 0], ["Ag", "4e", 0, 0, 0.2818], ["Ag", "8h", 0.0117, 0.2456, 0.1491], ["W", "4f", 0, 0.5, 0.3558], ["W", "4g", 0.4858, 0.7262, 0], ["O", "4g", 0.2961, 0.3896, 0], ["O", "4g", 0.3391, 0.916, 0], ["O", "8h", 0.1655, 0.6535, 0.3896], ["O", "8h", 0.1823, 0.1748, 0.3867], ["O", "8h", 0.1857, 0.4228, 0.2637]], "relaxed_in": "r²SCAN", "starting_structure": "a calculated one from the Materials Project"}, "values": {"band_gap_by_PBE0_in_eV": 3.64}, "notes_on_the_results": {"notes": ["Band gap (PBE0): 3.64 eV, indirect, from a point near k = (0, 0.26, 0) to the zone-boundary point k = (0, 0.5, 0). At their nearest, the two edges' k-points lie 0.15 Å⁻¹ apart. The least direct gap is 3.66 eV, at a point near k = (0, 0.39, 0). r²SCAN's own gap is 1.87 eV, and its least direct gap is 1.89 eV. Here k is in the reciprocal axes of the conventional cell."]}, "run_times": {"this_calculation": ["PBE0 single point with band energies (56 atoms, 8 k-points, bands at 6 k-points): 79 s on 32 vCPUs (Intel Xeon)."]}}